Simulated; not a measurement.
{"formula": "La3Ni2O7", "space_group": "Cmcm", "property": "magnetic ground state among collinear orders", "method": {"name": "r²SCAN", "program": "dft", "known_error": "On insulators without a U in our tests, it told rightly whether a magnet has a net moment or is an antiferromagnet in 124 of 135, missed measured ordered moments by 0.4 μB on average, and gave an order to 9 of 22 that really have none. Its competing phases and elements may have used one too. Put on one zero, their energies agreed within 0.13 meV per atom in nine of ten, but about one magnetic run in fifty ended in another state."}, "notes": ["The moments are spins alone, and a site's is that within a sphere whose radius is about 0.4 of its atom's shortest bond.", "A label such as O1 counts that element's sites, in the structure's order."], "caution": "Some of these results are doubtful; see the notes after them.", "structure": {"cell": {"a": 20.506, "b": 5.467, "c": 5.38}, "sites": [["La", "4c", 0, 0.2485, 0.25], ["La", "8g", 0.18, 0.2396, 0.25], ["Ni", "8g", 0.0962, 0.7466, 0.25], ["O", "4c", 0, 0.691, 0.25], ["O", "8e", 0.0871, 0, 0], ["O", "8e", 0.392, 0, 0], ["O", "8g", 0.2044, 0.7933, 0.25]], "relaxed_in": "r²SCAN", "starting_structure": "a measured one from the Crystallography Open Database"}, "values": {"magnetic_order": "antiferromagnetic", "kind_of_order_is_decided_in_this_method": true, "net_moment_μB_per_formula_unit": 0.0, "site_moments_μB": {"Ni": [1.39, -1.39, 1.07, -1.07], "O1": [0.04, -0.04], "O4": [0.07, -0.07, 0.04, -0.04]}, "list_of_orders": [{"order": "the ground state's order (spins opposed in none of the Ni–Ni pairs at 3.85 Å, none at 3.88 Å, all at 3.93 Å and all at 6.77 Å)", "energy_meV_per_magnetic_atom": -17.0}, {"order": "spins opposed in none of the Ni–Ni pairs at 3.85 Å, none at 3.88 Å, all at 3.93 Å and 1/3 at 6.77 Å", "energy_meV_per_magnetic_atom": -17.0}, {"order": "spins opposed in none of the Ni–Ni pairs at 3.85 Å, all at 3.88 Å, all at 3.93 Å and 1/3 at 6.77 Å", "energy_meV_per_magnetic_atom": -5.8}, {"order": "spins opposed in half of the Ni–Ni pairs at 3.85 Å, half at 3.88 Å, all at 3.93 Å and 1/3 at 6.77 Å", "energy_meV_per_magnetic_atom": -2.1}, {"order": "parallel spins", "energy_meV_per_magnetic_atom": 0}, {"order": "spins opposed in all of the Ni–Ni pairs at 3.85 Å, all at 3.88 Å, all at 3.93 Å and 2/3 at 6.77 Å", "energy_meV_per_magnetic_atom": 114}]}, "measured": ["The measured magnetic order is antiferromagnetic, a spin-density wave, by nuclear magnetic resonance, on a single crystal, at low temperature (Zhao et al., arXiv:2402.03952, 2024).", "A real order can be non-collinear, or repeat over a longer distance than any of the few arrangements that are calculated."], "ground_state": {"method": "r²SCAN", "program": "dft", "energy_above_hull_meV_per_atom": 0}, "notes_on_the_results": {"notes": ["By their coarse meshes of k-points, the list's energies can be several meV off.", "In r²SCAN+U the crystal comes out ferromagnetic instead.", "Spins are parallel out to 3.86 Å, and opposed in all of the Ni–Ni pairs at 3.94 Å and in none at 5.38 Å. The spins form alternating (100) layers, 3.9 to 6.3 Å apart. The pairs that O bridges at over 140° are Ni–O–Ni at 3.81 Å (165°) and 3.86 Å (169°), all parallel; and Ni–O–Ni at 3.94 Å (162°), all opposed.", "This is the lowest state found from 20 collinear starts. The list's distances and energies, per Ni, are from rougher runs with fewer k-points, on the structure relaxed from parallel spins. With the two compared states relaxed and with the full k-points, this state lies 35 meV per Ni below parallel spins. The list leaves out further states, from −1.2 up.", "This order would keep the crystal's symmetry, but gains by a distortion that changes it, to which another order led.", "A distortion to a lower symmetry strains the crystal by up to 0.3% and shifts atoms by up to 0.04 Å, which is averaged out in the structure that is given. Before that averaging, half of Ni has 6 O at 1.95 to 2.19 Å and half has 6 O (5 at 1.89 to 2.02 and 1 at 2.28 Å).", "Without a U, the gap in r²SCAN of a compound with moments on an open d shell can be several times too narrow."]}}